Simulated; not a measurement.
{"series": "On α-AlF₃(01-12) at its fivefold site, one Al atom takes one dmae after another", "what_changes": "their number", "about": "These values are gathered from the members' own records, and the series may have further members that aren't given here. A pair of members is compared in the methods that have both. The methods disagree on it if two put it in opposite orders, each by more than any stated margin, and it's otherwise too close to tell if one is within that margin. Signs are counted likewise. A percentage is null where the mean size is within the margin. Agreement between methods doesn't show that they're right.", "quantities": [{"quantity": "the energy to take up the last ligand from its acid, in eV", "methods_and_checks": ["A model of a step in thermal atomic layer etching. Materials and reagents are varied systematically, so this pair needn't be a known or workable etch. Each value is the energy of its equation's right side less the left, so a large positive one is a very unfavourable step. What isn't in square brackets is a gas. Each gas is the one written molecule, though some would condense or form dimers, as those of Al and Ga do strongly. Plane-wave PAW DFT, with no zero-point terms. Learned potentials proposed the structures, r²SCAN+rVV10 converged them, and any other method is a single point on those. RPBE has no dispersion term, so can put a state that dispersion binds, as it does a large adsorbed molecule, far too high. This sort missed our check against the temperatures at which chlorosilanes and TiCl₄ begin to etch fluoride powders, which tests only an order. Over 17 cases, the energy of an atom's whole removal from one flat face in r²SCAN+rVV10 put 28 of 38 like pairs (74%) in the measured order, where the mark was 75% and chance gives 50%. Those cases rest on seven slabs, and no other ligand or sort of surface was tested. With two or more ligands on the atom, one search alone can miss a far lower form. "], "members": [{"member": "1", "note": "[surface] + Hdmae → [Al with 1 dmae] + HF. With 1 dmae, 1 of the surface's own F has gone to a new site, and that state's energy includes this, on which the methods can differ much. dmae is 2-dimethylaminoethoxide.", "r²SCAN+rVV10": -1.27, "HSE06-D3(BJ)": -1.19, "rev-vdW-DF2": -1.12, "RPBE": 0.1, "ωB97M-V": -1.36}, {"member": "2", "note": "[Al with 1 dmae] + Hdmae → [Al with 2 dmae] + HF. With 1 dmae, 1 of the surface's own F has gone to a new site, and that state's energy includes this, on which the methods can differ much. With 2 dmae, 1 of the surface's own F has gone to a new site, and that state's energy includes this, on which the methods can differ much. dmae is 2-dimethylaminoethoxide.", "r²SCAN+rVV10": -0.32, "HSE06-D3(BJ)": -0.18, "rev-vdW-DF2": -0.15, "RPBE": 1.26, "ωB97M-V": -0.39}, {"member": "3", "note": "[Al with 2 dmae] + Hdmae → [Al with 3 dmae] + HF. With 2 dmae, 1 of the surface's own F has gone to a new site, and that state's energy includes this, on which the methods can differ much. With 3 dmae, 2 of the surface's own F have gone to new sites, and that state's energy includes this, on which the methods can differ much. dmae is 2-dimethylaminoethoxide. By a learned potential, the surface with 3 dmae on its Al atom and 3 F fewer is metastable by about 0.9 eV. Its own record lists a doubt.", "r²SCAN+rVV10": 0.32, "HSE06-D3(BJ)": 0.47, "rev-vdW-DF2": 0.53, "RPBE": 2.24, "ωB97M-V": 0.21}], "agreement": {"margin": 0.03, "all methods but RPBE": {"on_each_member's_sign": {"agree": 3, "disagree": 0}, "on_each_pair's_order": {"agree": 3, "disagree": 0}}, "all methods": {"on_each_member's_sign": {"agree": 1, "disagree": 2}, "on_each_pair's_order": {"agree": 3, "disagree": 0}}, "HSE06-D3(BJ) against r²SCAN+rVV10": {"on_each_member's_sign": {"agree": 3, "disagree": 0}, "on_each_pair's_order": {"agree": 3, "disagree": 0}, "mean_difference": 0.123, "mean_absolute_difference_as_percent_of_the_mean_size": 19.4, "mean_absolute_difference_in_changes_between_members_as_percent_of_their_mean_size": 4.4}, "rev-vdW-DF2 against r²SCAN+rVV10": {"on_each_member's_sign": {"agree": 3, "disagree": 0}, "on_each_pair's_order": {"agree": 3, "disagree": 0}, "mean_difference": 0.177, "mean_absolute_difference_as_percent_of_the_mean_size": 27.7, "mean_absolute_difference_in_changes_between_members_as_percent_of_their_mean_size": 3.8}, "ωB97M-V against r²SCAN+rVV10": {"on_each_member's_sign": {"agree": 3, "disagree": 0}, "on_each_pair's_order": {"agree": 3, "disagree": 0}, "mean_difference": -0.09, "mean_absolute_difference_as_percent_of_the_mean_size": 14.1, "mean_absolute_difference_in_changes_between_members_as_percent_of_their_mean_size": 2.5}, "RPBE against r²SCAN+rVV10": {"on_each_member's_sign": {"agree": 1, "disagree": 2}, "on_each_pair's_order": {"agree": 3, "disagree": 0}, "mean_difference": 1.62, "mean_absolute_difference_as_percent_of_the_mean_size": 255.0, "mean_absolute_difference_in_changes_between_members_as_percent_of_their_mean_size": 34.6}}}, {"quantity": "the energy for the atom to leave with its ligands, in eV", "methods_and_checks": ["A model of a step in thermal atomic layer etching. Materials and reagents are varied systematically, so this pair needn't be a known or workable etch. Each value is the energy of its equation's right side less the left, so a large positive one is a very unfavourable step. What isn't in square brackets is a gas. Each gas is the one written molecule, though some would condense or form dimers, as those of Al and Ga do strongly. Plane-wave PAW DFT, with no zero-point terms. Learned potentials proposed the structures, r²SCAN+rVV10 converged them, and any other method is a single point on those. RPBE has no dispersion term, so can put a state that dispersion binds, as it does a large adsorbed molecule, far too high. This sort missed our check against the temperatures at which chlorosilanes and TiCl₄ begin to etch fluoride powders, which tests only an order. Over 17 cases, the energy of an atom's whole removal from one flat face in r²SCAN+rVV10 put 28 of 38 like pairs (74%) in the measured order, where the mark was 75% and chance gives 50%. Those cases rest on seven slabs, and no other ligand or sort of surface was tested. With two or more ligands on the atom, one search alone can miss a far lower form. "], "members": [{"member": "1", "note": "[Al with 1 dmae] → [vacancy] + AlF₂(dmae). With 1 dmae, 1 of the surface's own F has gone to a new site, and that state's energy includes this, on which the methods can differ much. In r²SCAN+rVV10 the vacancy can heal by 0.7 eV.", "r²SCAN+rVV10": 6.06, "HSE06-D3(BJ)": 5.54, "rev-vdW-DF2": 5.1, "RPBE": 2.62, "ωB97M-V": 5.92}, {"member": "2", "note": "[Al with 2 dmae] → [vacancy] + AlF(dmae)₂. With 2 dmae, 1 of the surface's own F has gone to a new site, and that state's energy includes this, on which the methods can differ much. In r²SCAN+rVV10 the vacancy can heal by 0.7 eV.", "r²SCAN+rVV10": 6.2, "HSE06-D3(BJ)": 5.61, "rev-vdW-DF2": 5.16, "RPBE": 1.72, "ωB97M-V": 6.12}, {"member": "3", "note": "[Al with 3 dmae] → [vacancy] + Al(dmae)₃. With 3 dmae, 2 of the surface's own F have gone to new sites, and that state's energy includes this, on which the methods can differ much. By a learned potential, the surface with 3 dmae on its Al atom and 3 F fewer is metastable by about 0.9 eV. In r²SCAN+rVV10 the vacancy can heal by 0.7 eV. Its own record lists a doubt.", "r²SCAN+rVV10": 6.73, "HSE06-D3(BJ)": 5.93, "rev-vdW-DF2": 5.41, "RPBE": 0.59, "ωB97M-V": 6.7}], "agreement": {"margin": 0.03, "all methods but RPBE": {"on_each_member's_sign": {"agree": 3, "disagree": 0}, "on_each_pair's_order": {"agree": 3, "disagree": 0}}, "all methods": {"on_each_member's_sign": {"agree": 3, "disagree": 0}, "on_each_pair's_order": {"agree": 0, "disagree": 3}}, "HSE06-D3(BJ) against r²SCAN+rVV10": {"on_each_member's_sign": {"agree": 3, "disagree": 0}, "on_each_pair's_order": {"agree": 3, "disagree": 0}, "mean_difference": -0.637, "mean_absolute_difference_as_percent_of_the_mean_size": 10.1, "mean_absolute_difference_in_changes_between_members_as_percent_of_their_mean_size": 41.8}, "rev-vdW-DF2 against r²SCAN+rVV10": {"on_each_member's_sign": {"agree": 3, "disagree": 0}, "on_each_pair's_order": {"agree": 3, "disagree": 0}, "mean_difference": -1.11, "mean_absolute_difference_as_percent_of_the_mean_size": 17.5, "mean_absolute_difference_in_changes_between_members_as_percent_of_their_mean_size": 53.7}, "ωB97M-V against r²SCAN+rVV10": {"on_each_member's_sign": {"agree": 3, "disagree": 0}, "on_each_pair's_order": {"agree": 3, "disagree": 0}, "mean_difference": -0.0833, "mean_absolute_difference_as_percent_of_the_mean_size": 1.3, "mean_absolute_difference_in_changes_between_members_as_percent_of_their_mean_size": 16.4}, "RPBE against r²SCAN+rVV10": {"on_each_member's_sign": {"agree": 3, "disagree": 0}, "on_each_pair's_order": {"agree": 0, "disagree": 3}, "mean_difference": -4.69, "mean_absolute_difference_as_percent_of_the_mean_size": 74.0, "mean_absolute_difference_in_changes_between_members_as_percent_of_their_mean_size": 403.0}}}, {"quantity": "the energy of the whole removal from this site, in eV", "methods_and_checks": ["A model of a step in thermal atomic layer etching. Materials and reagents are varied systematically, so this pair needn't be a known or workable etch. Each value is the energy of its equation's right side less the left, so a large positive one is a very unfavourable step. What isn't in square brackets is a gas. Each gas is the one written molecule, though some would condense or form dimers, as those of Al and Ga do strongly. Plane-wave PAW DFT, with no zero-point terms. Learned potentials proposed the structures, r²SCAN+rVV10 converged them, and any other method is a single point on those. RPBE has no dispersion term, so can put a state that dispersion binds, as it does a large adsorbed molecule, far too high. This sort missed our check against the temperatures at which chlorosilanes and TiCl₄ begin to etch fluoride powders, which tests only an order. Over 17 cases, the energy of an atom's whole removal from one flat face in r²SCAN+rVV10 put 28 of 38 like pairs (74%) in the measured order, where the mark was 75% and chance gives 50%. Those cases rest on seven slabs, and no other ligand or sort of surface was tested. With two or more ligands on the atom, one search alone can miss a far lower form. "], "members": [{"member": "1", "note": "[surface] + Hdmae → [vacancy] + AlF₂(dmae) + HF. In r²SCAN+rVV10 the vacancy can heal by 0.7 eV.", "r²SCAN+rVV10": 4.78, "HSE06-D3(BJ)": 4.35, "rev-vdW-DF2": 3.98, "RPBE": 2.72, "ωB97M-V": 4.57}, {"member": "2", "note": "[surface] + 2 Hdmae → [vacancy] + AlF(dmae)₂ + 2 HF. In r²SCAN+rVV10 the vacancy can heal by 0.7 eV.", "r²SCAN+rVV10": 4.61, "HSE06-D3(BJ)": 4.24, "rev-vdW-DF2": 3.89, "RPBE": 3.08, "ωB97M-V": 4.37}, {"member": "3", "note": "[surface] + 3 Hdmae → [vacancy] + Al(dmae)₃ + 3 HF. In r²SCAN+rVV10 the vacancy can heal by 0.7 eV. Its own record lists a doubt.", "r²SCAN+rVV10": 5.46, "HSE06-D3(BJ)": 5.03, "rev-vdW-DF2": 4.67, "RPBE": 4.19, "ωB97M-V": 5.16}], "agreement": {"margin": 0.03, "all methods but RPBE": {"on_each_member's_sign": {"agree": 3, "disagree": 0}, "on_each_pair's_order": {"agree": 3, "disagree": 0}}, "all methods": {"on_each_member's_sign": {"agree": 3, "disagree": 0}, "on_each_pair's_order": {"agree": 2, "disagree": 1}}, "HSE06-D3(BJ) against r²SCAN+rVV10": {"on_each_member's_sign": {"agree": 3, "disagree": 0}, "on_each_pair's_order": {"agree": 3, "disagree": 0}, "mean_difference": -0.41, "mean_absolute_difference_as_percent_of_the_mean_size": 8.3, "mean_absolute_difference_in_changes_between_members_as_percent_of_their_mean_size": 7.1}, "rev-vdW-DF2 against r²SCAN+rVV10": {"on_each_member's_sign": {"agree": 3, "disagree": 0}, "on_each_pair's_order": {"agree": 3, "disagree": 0}, "mean_difference": -0.77, "mean_absolute_difference_as_percent_of_the_mean_size": 15.6, "mean_absolute_difference_in_changes_between_members_as_percent_of_their_mean_size": 9.4}, "ωB97M-V against r²SCAN+rVV10": {"on_each_member's_sign": {"agree": 3, "disagree": 0}, "on_each_pair's_order": {"agree": 3, "disagree": 0}, "mean_difference": -0.25, "mean_absolute_difference_as_percent_of_the_mean_size": 5.1, "mean_absolute_difference_in_changes_between_members_as_percent_of_their_mean_size": 10.6}, "RPBE against r²SCAN+rVV10": {"on_each_member's_sign": {"agree": 3, "disagree": 0}, "on_each_pair's_order": {"agree": 2, "disagree": 1}, "mean_difference": -1.62, "mean_absolute_difference_as_percent_of_the_mean_size": 32.7, "mean_absolute_difference_in_changes_between_members_as_percent_of_their_mean_size": 92.9}}}, {"quantity": "the energy of the whole removal from the bulk crystal, in eV", "methods_and_checks": ["A model of a step in thermal atomic layer etching. Materials and reagents are varied systematically, so this pair needn't be a known or workable etch. Each value is the energy of its equation's right side less the left, so a large positive one is a very unfavourable step. What isn't in square brackets is a gas. Each gas is the one written molecule, though some would condense or form dimers, as those of Al and Ga do strongly. Plane-wave PAW DFT, with no zero-point terms. Learned potentials proposed the structures, r²SCAN+rVV10 converged them, and any other method is a single point on those. RPBE has no dispersion term, so can put a state that dispersion binds, as it does a large adsorbed molecule, far too high. This sort missed our check against the temperatures at which chlorosilanes and TiCl₄ begin to etch fluoride powders, which tests only an order. Over 17 cases, the energy of an atom's whole removal from one flat face in r²SCAN+rVV10 put 28 of 38 like pairs (74%) in the measured order, where the mark was 75% and chance gives 50%. Those cases rest on seven slabs, and no other ligand or sort of surface was tested. With two or more ligands on the atom, one search alone can miss a far lower form. "], "members": [{"member": "1", "note": "[Al's share of the crystal] + Hdmae → AlF₂(dmae) + HF.", "r²SCAN+rVV10": 2.52, "HSE06-D3(BJ)": 2.26, "rev-vdW-DF2": 2.05, "RPBE": 1.3, "ωB97M-V": 2.36}, {"member": "2", "note": "[Al's share of the crystal] + 2 Hdmae → AlF(dmae)₂ + 2 HF.", "r²SCAN+rVV10": 2.35, "HSE06-D3(BJ)": 2.14, "rev-vdW-DF2": 1.96, "RPBE": 1.66, "ωB97M-V": 2.16}, {"member": "3", "note": "[Al's share of the crystal] + 3 Hdmae → Al(dmae)₃ + 3 HF. Its own record lists a doubt.", "r²SCAN+rVV10": 3.2, "HSE06-D3(BJ)": 2.94, "rev-vdW-DF2": 2.74, "RPBE": 2.77, "ωB97M-V": 2.95}], "agreement": {"margin": 0.03, "all methods but RPBE": {"on_each_member's_sign": {"agree": 3, "disagree": 0}, "on_each_pair's_order": {"agree": 3, "disagree": 0}}, "all methods": {"on_each_member's_sign": {"agree": 3, "disagree": 0}, "on_each_pair's_order": {"agree": 2, "disagree": 1}}, "HSE06-D3(BJ) against r²SCAN+rVV10": {"on_each_member's_sign": {"agree": 3, "disagree": 0}, "on_each_pair's_order": {"agree": 3, "disagree": 0}, "mean_difference": -0.243, "mean_absolute_difference_as_percent_of_the_mean_size": 9.0, "mean_absolute_difference_in_changes_between_members_as_percent_of_their_mean_size": 5.9}, "rev-vdW-DF2 against r²SCAN+rVV10": {"on_each_member's_sign": {"agree": 3, "disagree": 0}, "on_each_pair's_order": {"agree": 3, "disagree": 0}, "mean_difference": -0.44, "mean_absolute_difference_as_percent_of_the_mean_size": 16.4, "mean_absolute_difference_in_changes_between_members_as_percent_of_their_mean_size": 9.4}, "ωB97M-V against r²SCAN+rVV10": {"on_each_member's_sign": {"agree": 3, "disagree": 0}, "on_each_pair's_order": {"agree": 3, "disagree": 0}, "mean_difference": -0.2, "mean_absolute_difference_as_percent_of_the_mean_size": 7.4, "mean_absolute_difference_in_changes_between_members_as_percent_of_their_mean_size": 10.6}, "RPBE against r²SCAN+rVV10": {"on_each_member's_sign": {"agree": 3, "disagree": 0}, "on_each_pair's_order": {"agree": 2, "disagree": 1}, "mean_difference": -0.78, "mean_absolute_difference_as_percent_of_the_mean_size": 29.0, "mean_absolute_difference_in_changes_between_members_as_percent_of_their_mean_size": 92.9}}}]}